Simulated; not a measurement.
{"formula": "C9H13NO3S2", "space_group": "Pmn2_1", "property": "spin–orbit splittings at the band edges", "method": {"name": "r²SCAN with spin–orbit coupling", "program": "dft", "known_error": "In our tests on 11 semiconductors with no atom heavier than tellurium, r²SCAN's split-off energies were typically 5% under the measured ones (in Carrier and Wei, arXiv:cond-mat/0403409), while its gaps are usually too narrow, and its spin splittings have had only one test against measurement (Sakano et al., arXiv:1205.3005)."}, "notes": ["The bands, and so the gap, were made self-consistent with spin–orbit coupling, with no atom moved.", "Coordinates of k are in the reciprocal axes of the conventional cell.", "The remaining notes are on the crystal's structure and ground state.", "In a crystal of molecules, the gap in r²SCAN+rVV10 was typically 35 to 45% narrower than by G₀W₀ in our tests."], "values": {"r²SCAN_gap_without_the_coupling_eV": 3.57, "r²SCAN_gap_with_the_coupling_eV": 3.57, "valence_top_at": "zone-boundary point k = (0, 0.5, 0)", "conduction_bottom_at": "zone-boundary point k = (0, 0.5, 0)", "valence_spin_splitting_meV": 0, "valence_spin_splitting_coefficient_α_eV_Å": "under 0.05", "conduction_spin_splitting_meV": 0, "conduction_spin_splitting_coefficient_α_eV_Å": "under 0.05"}, "structure": {"cell": {"a": 8.968, "b": 5.531, "c": 10.349}, "sites": [["C", "2a", 0, 0.0573, 0], ["C", "2a", 0, 0.3438, 0.2202], ["C", "2a", 0, 0.7562, 0.3026], ["C", "4b", 0.134, 0.1328, 0.0547], ["C", "4b", 0.1349, 0.2769, 0.1646], ["C", "4b", 0.1347, 0.4453, 0.4222], ["H", "2a", 0, 0.8601, 0.392], ["H", "4b", 0.1006, 0.7909, 0.247], ["H", "4b", 0.1185, 0.5432, 0.5121], ["H", "4b", 0.1405, 0.2525, 0.4415], ["H", "4b", 0.2341, 0.5095, 0.3731], ["H", "4b", 0.2408, 0.33, 0.2058], ["H", "4b", 0.2394, 0.0749, 0.0144], ["O", "2a", 0, 0.9449, 0.602], ["O", "4b", 0.136, 0.2518, 0.7255], ["N", "2a", 0, 0.4936, 0.3401], ["S", "2a", 0, 0.1103, 0.7125], ["S", "2a", 0, 0.8545, 0.8677]], "relaxed_in": "r²SCAN+rVV10", "starting_structure": "a measured one from the Crystallography Open Database"}, "ground_state": {"method": "r²SCAN+rVV10", "program": "dft", "energy_above_hull_meV_per_atom": 193, "magnetic_order": "none"}, "notes_on_the_results": {"notes": ["Without the coupling, neither edge is a threefold level that lies clear of the other bands, so no split-off energy is given.", "Spins at the valence edge: the band's two branches lie within 1 meV of each other. Near the zone-boundary point k = (0, 0.5, 0) they have no splitting that is linear in k, or one with a coefficient under 0.05 eV Å.", "Spins at the conduction edge: the band's two branches lie within 1 meV of each other. Near the zone-boundary point k = (0, 0.5, 0) they have no splitting that is linear in k, or one with a coefficient under 0.05 eV Å."]}, "run_times": {"this_property": ["r²SCAN single point (56 atoms, 24 k-points): 23 s on 4 vCPUs (AMD EPYC).", "r²SCAN single point (56 atoms, 90 k-points): 18 s on 16 vCPUs (AMD EPYC).", "r²SCAN single point with band energies, 2 runs (56 atoms, 24 k-points): 11 s (bands at 4 k-points) and 27 s (bands at 59 k-points) on 16 vCPUs (AMD EPYC).", "r²SCAN+SOC single point with band energies (56 atoms, 24 k-points, with a search for the band edges over many further k-points): 2.1 min on 16 vCPUs (AMD EPYC).", "Together these used 51 vCPU-minutes."]}}